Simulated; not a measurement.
{"material": "amorphous In₅₄Sn₃₁Si₁₅ oxide", "family": "amorphous oxide semiconductors", "design": {"base": "In", "second": "Si", "second_percent": 15, "third": "Sn", "third_percent": 31, "fourth": null, "fourth_percent": 0}, "nominal_atomic_percent": {"In": 19.78, "O": 63.37, "Si": 5.49, "Sn": 11.36}, "method": "One cell of this glass, which learned potentials quenched from the melt and DFT then relaxed. One cell's values scatter about the glass's. Springs kept the hot anions from pairing. So fast a quench leaves more disorder than a real glass has, and the composition may really crystallise or unmix. VASP then calculated the cells in r²SCAN+rVV10 at one k-point, without spin. A cell counts as relaxed if no force is over 0.15 eV/Å. A learned potential proposes how the ions follow a strain or a field, and directions in which it slides are pinned. That can leave one cell's modulus a fifth too high. The moduli are Voigt's averages, an upper bound. Neighbours are counted within 1.32 times the cation's usual distance to its three nearest anions, and their means are over the cations. The mean bond length averages each kind of bond's median. The formation energy is from the elements' crystals and molecules, whose runs had their own cutoff and k-meshes, with no correction. The electrons' responses are plain r²SCAN's. ε∞ is from our DFT code, by perturbation theory on a 3×3×3 mesh, with the cells as VASP had relaxed them. The ions' part of κ is VASP's, with Born charges from a finite field at one k-point. The spectrum is VASP's, of independent electrons on a 3×3×3 mesh, with the empty bands raised by HSE06's shift. Tauc's line is fitted where α is 30,000 to 200,000 per cm, and no gap is given where it ends well below the cells' lowest transitions. The index is at 633 nm, from our DFT code's ε∞, with that spectrum's dispersion.", "check_against_measurements": {"summary": "Against measurements on dense films and bulk glasses of oxides and oxynitrides, this method's mean error, and its root-mean-square error in a change, were: density 1% low and 5% (45 cases); Young's modulus 18% low and 21% (29 cases); index 1% high and 3% (34 cases); dielectric constant κ 3% low and 37% (76 cases); Tauc gap 13% low and 23% (31 cases, and 1 with no value). Over amorphous materials of all sorts, they were 1% high and 2% for 50 bond lengths, and 1% high and 13% for 53 coordination numbers. No formation energy or thermal conductivity was compared. Those cases had ε∞ from VASP's finite field at one k-point, so the index and κ with our DFT code's ε∞ haven't been compared with measurements.", "properties": {"density": {"bar": "met", "least_change_taken_as_resolved": "12%"}, "Young's modulus": {"bar": "missed, with an error in a change of 21% (23% among films), against a bar of 11% and 64% for predicting no change", "least_change_taken_as_resolved": "26%"}, "refractive index": {"bar": "missed, with an error in a change of 4.1% among films, against a bar of 3.5% and 19% for predicting no change", "least_change_taken_as_resolved": "7%"}, "dielectric constant κ": {"bar": "missed, with an error in a change of 37% (45% among films), against a bar of 15% and 90% for predicting no change", "least_change_taken_as_resolved": "57%"}, "mean bond length": {"bar": "missed, with an error in a change of 2.7% among films, against a bar of 2% and 22% for predicting no change", "least_change_taken_as_resolved": "4%"}, "mean coordination number": {"bar": "missed, with an error in a change of 13% (15% among films), against a bar of 10% and 69% for predicting no change", "least_change_taken_as_resolved": "17%"}}}, "atoms_in_the_cell": {"In": 20, "O": 64, "Si": 6, "Sn": 11}, "density_g_per_cm3": 6.208, "youngs_modulus_gpa": 101.841, "mean_coordination": 5.405, "mean_bond_length_angstrom": 2.06, "formation_energy_ev_per_atom": -1.971, "static_dielectric_constant": 14.445, "refractive_index": 2.063, "bulk_modulus_gpa": 104.107, "shear_modulus_gpa": 38.087, "electronic_dielectric_constant": 4.065, "hse06_gap_between_levels_at_gamma_ev": 2.58, "failures": [], "structure_from_the_learned_potential": {"cubic_cell_side_angstrom": 10.877, "positions_angstrom": {"In": [[5.947, 6.424, 6.151], [6.988, 8.794, 3.776], [1.519, 5.727, 6.676], [0.973, 3.019, 3.923], [2.412, 2.846, 7.017], [10.253, 3.139, 8.673], [8.214, 1.09, 3.316], [6.11, 2.996, 6.341], [7.444, 0.932, 9.567], [0.294, 5.719, 1.789], [10.45, 10.172, 9.103], [0.651, 0.292, 5.988], [3.576, 8.71, 4.577], [3.422, 5.019, 3.839], [4.172, 1.832, 10.108], [2.904, 4.582, 0.488], [7.438, 4.728, 9.346], [6.066, 4.326, 2.907], [5.866, 8.224, 9.317], [2.534, 8.648, 7.535]], "O": [[9.186, 8.654, 7.821], [9.573, 1.626, 1.499], [1.342, 1.617, 2.455], [4.495, 5.248, 1.733], [2.693, 8.855, 1.742], [7.883, 2.646, 5.421], [8.329, 2.901, 10.022], [9.284, 10.014, 10.753], [6.966, 6.306, 2.732], [1.377, 10.812, 0.5], [4.371, 2.886, 3.278], [7.888, 10.113, 2.102], [8.787, 0.341, 8.133], [7.477, 10.53, 4.918], [3.678, 7.023, 3.369], [4.974, 1.469, 5.46], [3.955, 0.112, 0.54], [5.437, 9.043, 2.353], [2.033, 4.355, 5.16], [10.53, 6.628, 6.208], [6.141, 1.512, 7.94], [0.038, 1.421, 9.58], [6.0, 4.447, 7.832], [6.019, 0.843, 2.999], [8.795, 7.832, 4.149], [1.851, 4.454, 2.437], [7.967, 6.074, 5.985], [6.302, 7.238, 0.437], [3.981, 7.776, 10.601], [6.507, 9.991, 10.329], [0.288, 6.78, 3.625], [1.091, 4.07, 7.989], [1.528, 6.218, 0.198], [10.004, 1.687, 4.3], [3.879, 9.644, 8.851], [4.339, 4.557, 9.804], [3.514, 10.016, 6.191], [10.443, 9.525, 2.289], [10.26, 2.04, 6.804], [6.326, 9.565, 7.504], [9.472, 4.953, 2.657], [7.513, 2.999, 2.498], [2.438, 2.677, 10.843], [3.642, 0.169, 3.521], [10.746, 3.842, 0.418], [4.815, 6.72, 7.981], [1.076, 8.617, 9.981], [7.912, 5.209, 0.484], [5.581, 8.119, 5.103], [8.799, 7.713, 1.255], [5.428, 4.731, 4.932], [10.177, 4.083, 5.124], [6.049, 1.669, 0.151], [2.559, 7.395, 5.903], [9.986, 9.915, 5.516], [3.566, 4.593, 7.161], [1.988, 6.782, 8.487], [3.511, 1.487, 8.16], [1.489, 9.693, 4.234], [1.904, 1.73, 5.367], [7.383, 6.759, 8.758], [10.336, 6.582, 9.415], [9.0, 4.614, 7.977], [1.069, 10.132, 7.7]], "Si": [[9.481, 2.658, 5.538], [4.677, 1.38, 3.827], [0.963, 6.995, 9.72], [4.53, 5.128, 8.311], [7.563, 6.635, 1.245], [9.151, 9.349, 1.296]], "Sn": [[8.2, 9.972, 6.699], [5.852, 10.712, 1.207], [8.876, 3.473, 1.13], [4.531, 7.38, 1.597], [9.423, 5.893, 4.55], [9.154, 6.656, 7.728], [10.633, 8.656, 4.101], [0.605, 1.841, 0.555], [1.98, 10.598, 2.456], [2.82, 9.461, 10.659], [4.815, 0.096, 7.298]]}}, "structure_relaxed_by_dft": {"cubic_cell_side_angstrom": 10.864, "positions_angstrom": {"In": [[5.931, 6.43, 6.153], [6.977, 8.78, 3.772], [1.502, 5.728, 6.66], [0.971, 3.009, 3.917], [2.4, 2.846, 7.0], [10.246, 3.152, 8.681], [8.197, 1.09, 3.334], [6.08, 3.0, 6.33], [7.444, 0.927, 9.561], [0.29, 5.72, 1.782], [10.447, 10.158, 9.093], [0.669, 0.281, 5.978], [3.57, 8.707, 4.541], [3.41, 5.016, 3.855], [4.164, 1.821, 10.091], [2.911, 4.575, 0.502], [7.409, 4.718, 9.342], [6.067, 4.325, 2.916], [5.864, 8.221, 9.304], [2.565, 8.622, 7.518]], "O": [[9.172, 8.636, 7.814], [9.573, 1.623, 1.513], [1.347, 1.616, 2.451], [4.522, 5.233, 1.716], [2.675, 8.835, 1.749], [7.866, 2.625, 5.427], [8.307, 2.896, 10.026], [9.271, 10.021, 10.739], [6.956, 6.32, 2.731], [1.369, 10.794, 0.485], [4.349, 2.894, 3.287], [7.885, 10.094, 2.11], [8.786, 0.348, 8.113], [7.461, 10.52, 4.912], [3.672, 7.004, 3.35], [4.961, 1.459, 5.453], [3.949, 0.103, 0.538], [5.426, 9.026, 2.349], [2.013, 4.346, 5.158], [10.508, 6.631, 6.191], [6.139, 1.51, 7.932], [0.032, 1.415, 9.567], [5.987, 4.445, 7.827], [6.005, 0.848, 2.999], [8.788, 7.826, 4.124], [1.849, 4.458, 2.433], [7.947, 6.075, 5.966], [6.308, 7.24, 0.429], [3.978, 7.766, 10.589], [6.502, 9.979, 10.325], [0.293, 6.77, 3.616], [1.091, 4.08, 7.985], [1.53, 6.205, 0.192], [9.995, 1.679, 4.305], [3.886, 9.645, 8.848], [4.334, 4.556, 9.796], [3.518, 9.999, 6.174], [10.448, 9.515, 2.297], [10.272, 2.052, 6.804], [6.321, 9.549, 7.499], [9.451, 4.952, 2.646], [7.509, 2.995, 2.511], [2.443, 2.671, 10.839], [3.629, 0.156, 3.497], [10.735, 3.839, 0.405], [4.791, 6.73, 7.976], [1.062, 8.6, 9.979], [7.912, 5.209, 0.482], [5.566, 8.117, 5.095], [8.816, 7.705, 1.245], [5.426, 4.73, 4.933], [10.15, 4.083, 5.104], [6.039, 1.67, 0.159], [2.555, 7.377, 5.864], [9.97, 9.905, 5.512], [3.57, 4.584, 7.138], [1.993, 6.776, 8.471], [3.502, 1.489, 8.144], [1.487, 9.688, 4.24], [1.916, 1.72, 5.348], [7.358, 6.75, 8.737], [10.324, 6.553, 9.393], [8.972, 4.606, 7.974], [1.078, 10.091, 7.684]], "Si": [[9.47, 2.656, 5.543], [4.653, 1.377, 3.821], [0.962, 6.978, 9.704], [4.517, 5.13, 8.302], [7.569, 6.635, 1.241], [9.152, 9.348, 1.298]], "Sn": [[8.191, 9.96, 6.694], [5.841, 10.701, 1.213], [8.866, 3.463, 1.131], [4.546, 7.353, 1.589], [9.403, 5.888, 4.536], [9.133, 6.64, 7.717], [10.63, 8.637, 4.116], [0.61, 1.841, 0.55], [1.95, 10.576, 2.448], [2.812, 9.441, 10.651], [4.808, 0.099, 7.288]]}}, "run_times": ["r²SCAN response to a field in our DFT code, 4 runs (101 atoms): 29 to 34 s each on one H100."]}